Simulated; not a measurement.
{"step": "Al(CH2CHCH2)I* → Al(CH2CHCH2)* + I*", "face": "RhAl(110)", "about": "Part of a network of reactions for the thermal atomic layer deposition of RhAl on itself. The slab was cut from the crystal at rev-vdW-DF2's lattice (a = 2.990 Å), and is 6.4 Å thick, with its lowest 50% of atoms held and Al and Rh outermost. In rev-vdW-DF2 it had the lowest surface energy of 8 endings of 5 low-index faces that aren't polar, each in its smallest cell, at chemical potentials midway between those of the film's equilibria with its two neighbouring solids. In rev-vdW-DF2's tests of this slab with Cl, CO and an adatom, a finer k-mesh than the energies' moved an energy of adsorption by up to 0.04 eV (2.3%), a wider cell (where the site was the same) by 0.009 eV (0.5%), and more held layers by 0.06 eV (3.7%), where the percentages are of those energies' mean size.", "method": "Plane-wave PAW DFT in our DFT code. rev-vdW-DF2 made the structures and vibrations, from starts that learned potentials proposed, and r²SCAN+rVV10, optB88-vdW and RPBE are single points on those structures. optB88-vdW is close kin to rev-vdW-DF2, so their agreement shows little, and RPBE has no dispersion, so it binds large fragments too weakly. A star marks what is adsorbed. Each fragment is alone in its cell on a clean face, where a film that grows is crowded and rough. Energies are electronic, with no zero-point energy unless they say so. The slab is Al32Rh32, with its lowest 32 atoms held, in a cell of 1.01 nm² by 25 Å, with a dipole correction. Its k-mesh is 2×2 shifted for structures and 3×3 for energies, which are extrapolated from a Gaussian smearing of 0.2 eV. Each energy had a search for lower electronic states. rev-vdW-DF2's also tested for a magnet, and the other methods have spin only where it found one. Wavenumbers are with the slab held still, so by the reduced mass the stretch of a bond to one of its atoms is too low, by up to about half where that atom is much the lighter. Reactants and products are each at their lowest found, and apart, from runs that aren't among those timed here. Atoms count as bonded within 1.22 times the sum of their covalent radii plus 0.1 Å, and hollows of different stacking aren't told apart.", "search": "The learned potential PET-MAD began 18 scans and 40 guesses with the bonds half made, and refined the lowest. Another learned potential climbed from 32 copies of the lowest tops. DFT tried 2 of the lowest paths, and a lower one may exist. Moves between sites and conformers are taken to be faster than the step. One calculator jumped between all these structures, which is the likely cause of any warning on its trajectory's energy.", "known_errors": ["Against 15 barriers of small molecules on Ru, Rh, Ir and NiAl, derived from measurements (three are those of functionals that match molecular beams, one of them RPBE), the mean absolute error was 0.41 eV (46% of the mean size) in rev-vdW-DF2, 0.50 (55%) in r²SCAN+rVV10, 0.35 (39%) in optB88-vdW and 0.16 (18%) in RPBE. On average rev-vdW-DF2 put the 7 from the gas 0.56 eV (77%) too low, the 5 splittings on the surface 0.29 eV (31%) too low and the 3 recombinations 0.28 eV (22%) too high. In rev-vdW-DF2, 29 differences between them of over 0.2 eV (0.87 on average) were 58% off, and 86% had the right sign. So rev-vdW-DF2 missed our pass mark (0.2 eV and 25%, with differences under 50% off and 85% right in sign). RPBE met it. Trends between faces are barely tested. No measured case had a halogen, a precursor or a large ligand, or was on Mo or a silicide.", "In all 26 whole reactions that were checked against tabulated enthalpies (of metal halides, carbonyls and RuO₄), all four methods put the way from the gaseous precursor to the film too far uphill, by a mean 1.6 to 1.9 eV a molecule (47% to 57% of the mean size). Their spread doesn't show this error, and how it's shared among the steps is unknown.", "A random 162 steps were searched again on PET-MAD alone, about three times as hard and from another seed. In rev-vdW-DF2 its top was over 0.1 eV lower (about 14% of a typical barrier) in 24, and that much higher in 11. Only 10 of the lower ones were converged saddles that lead to the products, and those were at most 0.5 eV lower.", "As a test of the program alone, VASP made r²SCAN+rVV10 single points on the same structures for 1099 steps of smaller fragments without spin. Its barriers differed from our DFT code's by a mean 0.004 eV (0.6% of their mean size), and by at most 0.03."], "outcome": "The top is a saddle that was converged on DFT's forces, with a negative curvature along its mode. DFT relaxations from its two sides gave the structures before and after it. Those could stop at 0.05 eV/Å, so either may be a shelf and no true minimum. It's the highest point of a path of several stages, not all of which DFT followed. ", "top_above_the_reactants_eV": {"rev-vdW-DF2": 0.1, "r²SCAN+rVV10": 0.09, "optB88-vdW": 0.08, "RPBE": 0.03, "range": "0.07 eV, of values near zero (0.02 eV without RPBE)"}, "reaction_energy_eV": {"rev-vdW-DF2": -0.21, "r²SCAN+rVV10": -0.21, "optB88-vdW": -0.24, "RPBE": -0.52, "range": "0.31 eV, 105% of their mean size (0.03 eV without RPBE)", "signs": "agree"}, "rates": {"about": "By transition-state theory, at kT/h over the highest in free energy of the top and the two sides, with no tunnelling, diffusion or count of equivalent paths. Where two fragments meet, a constant is per site, and is to be multiplied by both coverages. The adsorbate's atoms vibrate harmonically on a rigid slab, with imaginary modes and those under 50 cm⁻¹ raised to that, which understates the entropy of what is loosely bound.", "°C": [200, 300, 400], "forward": {"rev-vdW-DF2_zero_point_change_to_the_top_eV": -0.02, "rev-vdW-DF2_prefactor_over_the_top_at_300_°C_per_s": "4.8e+12", "log10_rate_constant_per_s": {"rev-vdW-DF2": [11.8, 12.0, 12.1], "r²SCAN+rVV10": [11.9, 12.0, 12.2], "optB88-vdW": [12.0, 12.1, 12.2], "RPBE": [12.5, 12.6, 12.6], "range": [0.7, 0.6, 0.5], "range_without_RPBE": [0.2, 0.1, 0.1]}}, "backward": {"rev-vdW-DF2_zero_point_change_to_the_top_eV": -0.01, "rev-vdW-DF2_prefactor_over_the_top_at_300_°C_per_s": "2.6e+11", "log10_rate_constant_per_s": {"rev-vdW-DF2": [8.3, 8.8, 9.2], "r²SCAN+rVV10": [8.4, 8.9, 9.3], "optB88-vdW": [8.1, 8.7, 9.1], "RPBE": [5.6, 6.6, 7.3], "range": [2.8, 2.3, 2.0], "range_without_RPBE": [0.3, 0.2, 0.2]}}}, "in_rev-vdW-DF2": {"apart": {"Al(CH2CHCH2)I*": "Al to 1 Al and 2 Rh; C to 1 Rh (×2); I to 1 Rh", "Al(CH2CHCH2)*": "Al to 2 Al and 2 Rh", "I*": "I to 1 Al and 2 Rh"}, "along_the_path": {"before": {"eV_against_the_top_on_the_structures_mesh": -0.03, "parting_Al1–I10_Å": 2.71, "bonded": "Al to 1 Al and 2 Rh; C to 1 Rh; I to 1 Rh"}, "top": {"eV_against_the_top_on_the_structures_mesh": 0.0, "parting_Al1–I10_Å": 2.95, "bonded": "Al to 2 Al and 2 Rh; C to 1 Rh; I to 1 Al and 1 Rh"}, "after": {"eV_against_the_top_on_the_structures_mesh": -0.06, "parting_Al1–I10_Å": 3.47, "bonded": "Al to 2 Al and 2 Rh; C to 1 Rh; I to 1 Al and 2 Rh"}}, "at_the_top": {"bonds_to_the_slab_Å": {"Al1–Rh(s)": [2.38, 2.58], "Al1–Al(s)": [2.75, 3.16], "C2–Rh(s)": [2.44], "I10–Rh(s)": [2.81], "I10–Al(s)": [3.15]}, "own_bonds_Å": {"C2–C5": 1.38, "Al1–C7": 2.05, "C5–C7": 1.46, "Al1–I10": 2.95}, "bader_charge_e": 0.67, "bader_charges_e": {"Al1": 1.68, "C2": -0.13, "C5": -0.04, "C7": -0.57, "I10": -0.44}, "work_function_eV": {"clean": 5.05, "with_it": 4.19}, "d_band_centre_of_the_bonded_atoms_when_clean_eV": -1.61, "largest_move_of_a_slab_atom_Å": 0.23, "wavenumbers_cm-1": "24i 32 62 95 97 125 156 186 210 265 322 408 518 628 692 806 919 950 981 994 1182 1251 1354 1410 1496 2957 2980 3006 3032 3087", "structure_Å": "Al1 0.00 0.00 1.85; C2 2.02 -3.13 2.36; H3 1.17 -3.76 2.63; H4 2.99 -3.65 2.25; C5 2.04 -1.81 2.75; H6 2.99 -1.27 2.63; C7 0.94 -1.06 3.34; H8 1.28 -0.31 4.07; H9 0.15 -1.70 3.75; I10 0.95 2.72 2.51; Al(s) -1.98 1.60 -0.02; Al(s) 1.61 -0.86 -0.21; Rh(s) 0.73 1.58 -0.05; Rh(s) -1.04 -0.82 -0.12; Rh(s) 2.39 -3.27 -0.04; Al(s) -0.26 4.06 -0.07"}}, "run_times": ["a search for a fragment's poses with the learned potential PET-MAD (74 atoms): 1,042 s on 16 vCPUs (Intel Xeon).", "a search for a step's saddles with the learned potential PET-MAD (74 atoms): 816 s on 16 vCPUs (Intel Xeon).", "rev-vdW-DF2 search for a saddle and its ends in our DFT code, with the learned potential PET-MAD choosing the steps, 2 runs (74 atoms): 241 to 307 s each on 16 vCPUs (AMD EPYC).", "rev-vdW-DF2 relaxation of a slab in our DFT code (64 atoms): 21 s on 16 vCPUs (AMD EPYC).", "rev-vdW-DF2 single point on a slab in our DFT code, with a search for lower electronic states, 3 runs (64 to 74 atoms): 12 to 227 s each on 16 vCPUs (AMD EPYC, Intel Xeon).", "r²SCAN+rVV10 single point on a slab in our DFT code, with a search for lower electronic states, 2 runs (64 to 74 atoms): 72 to 146 s each on 16 vCPUs (AMD EPYC, Intel Xeon).", "optB88-vdW single point on a slab in our DFT code, with a search for lower electronic states, 2 runs (64 to 74 atoms): 21 to 63 s each on 16 vCPUs (AMD EPYC, Intel Xeon).", "RPBE single point on a slab in our DFT code, with a search for lower electronic states, 2 runs (64 to 74 atoms): 18 to 40 s each on 16 vCPUs (AMD EPYC).", "searches for saddles and their ends with a learned potential, and not DFT (74 atoms): 33 s on one shared H100.", "rev-vdW-DF2 force constants of an adsorbate by finite differences in our DFT code, 2 runs (74 atoms): 318 to 440 s each on 16 vCPUs (AMD EPYC, Intel Xeon)."]}